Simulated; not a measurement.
{"formula": "MgIrSb", "space_group": "Pnma", "property": "relaxed structure and formation energy", "method": {"name": "r²SCAN", "program": "our DFT code", "known_error": "On compounds other than oxides and halides in our tests, it missed measured formation enthalpies by 0.06 eV per atom and volumes by 1.6% on average. Its competing phases and elements may have used any of our builds. Put on one zero, their energies agreed within 0.13 meV per atom in nine of ten, but about one magnetic run in fifty ended in another state."}, "notes": ["A learned potential took the relaxation's first steps, and DFT finished it. No distortion of lower symmetry was looked for, except any that an order of spins or orbitals brings, so the crystal may be unstable against one.", "The values with spin–orbit coupling rest on a further run, with no atom moved. All the others leave it out. In our tests on six compounds, our DFT code and VASP differed by 0.01 eV per atom on average in the coupling's effect on the formation energy.", "The hull is built from a list of measured and predicted phases of these elements, in the same method. Most of those were relaxed by a learned potential and then loosely by DFT, which in a few left the potential's cell as it was.", "In our tests the cohesive energies of 22 transition metals missed by 0.4 eV per atom on average, and a compound carries its elements' errors in proportion.", "The states at the Fermi level are averaged over about 0.1 eV.", "The formation energy is relative to hcp Mg, fcc Ir and rhombohedral Sb."], "structure": {"cell": {"a": 6.778, "b": 4.078, "c": 8.297}, "sites": [["Mg", "4c", 0.0231, 0.25, 0.1691], ["Ir", "4c", 0.2864, 0.25, 0.8665], ["Sb", "4c", 0.1722, 0.25, 0.5656]], "relaxed_in": "r²SCAN", "before_relaxation": {"source": "a calculated one from the Alexandria database", "space_group": "Pnma", "cell": {"a": 6.908, "b": 4.035, "c": 8.425}, "sites": [["Mg", "4c", 0.0207, 0.25, 0.1676], ["Ir", "4c", 0.2859, 0.25, 0.8669], ["Sb", "4c", 0.1699, 0.25, 0.5686]]}}, "values": {"formation_energy_eV_per_atom": -0.373, "energy_above_hull_meV_per_atom": 89, "cohesive_energy_eV_per_atom": 4.17, "band_gap_eV": 0.0, "states_at_fermi_level_per_eV_per_atom": 0.39, "unenhanced_sommerfeld_coefficient_mJ_per_K2_per_mol_of_atoms": 0.93, "density_g_per_cm3": 9.8, "volume_Å3_per_atom": 19.11, "magnetic_order": "none", "formation_energy_with_spin_orbit_eV_per_atom": -0.353, "band_gap_with_spin_orbit_eV": 0.0, "states_at_fermi_level_with_spin_orbit_per_eV_per_atom": 0.39, "dimensions_of_bonding": 3, "is_polar": false, "nearest_neighbours_Å": {"Ir–Sb": 2.61, "Mg–Ir": 2.92}, "neighbours": {"Mg": "5 Ir (2 at 2.92, 2 at 2.94 and 1 at 3.08 Å), 6 Sb at 3.03 to 3.44 Å and 2 Mg at 3.48 Å", "Ir": "4 Sb (1 at 2.61, 2 at 2.64 and 1 at 2.67 Å) and 5 Mg (2 at 2.92, 2 at 2.94 and 1 at 3.08 Å)", "Sb": "4 Ir (1 at 2.61, 2 at 2.64 and 1 at 2.67 Å), 6 Mg at 3.03 to 3.44 Å and 2 Sb at 3.29 Å"}, "shortest_distances_of_other_pairs_Å": {"Ir–Ir": 3.9}, "lowest_mixture_of_other_formulas": [{"formula": "Mg2Ir3", "space_group": "C2/m", "share_of_atoms": 0.379, "formation_energy_eV_per_atom": -0.377, "structure_is_from": "the Materials Project"}, {"formula": "IrSb2", "space_group": "P2_1/c", "share_of_atoms": 0.318, "formation_energy_eV_per_atom": -0.434, "structure_is_from": "the Materials Project"}, {"formula": "Mg3Sb2", "space_group": "Ia-3", "share_of_atoms": 0.303, "formation_energy_eV_per_atom": -0.517, "structure_is_from": "the Materials Project"}], "energy_above_that_mixture_meV_per_atom": 64}, "notes_on_the_results": {"notes": ["The crystal lies 89 meV per atom above another structure of this formula, one from our own calculations in space group Fm-3m. That structure has a formation energy of −0.463 eV per atom and 20.0 Å³ per atom, and is listed with 24 atoms in its primitive cell. On its own mesh of k-points, that structure's gap is zero in r²SCAN.", "The Mg₃Sb₂ in the mixture lies 21 meV per atom below its usual form, which is in space group P-3m1 (COD 1539534).", "No lower state came from starting with parallel spins."]}, "run_times": {"relaxation_and_ground_state": ["The learned potential PET-MAD, first guess at the structure, which DFT may not use (12 atoms): 11 s on 4 vCPUs (AMD EPYC).", "Our DFT code, r²SCAN single point, 5 runs (12 atoms): from 13 s (54 k-points, spin-polarised) to 35 s (360 k-points) on 4 vCPUs (Intel Xeon), summing to 1.8 min.", "Our DFT code, r²SCAN relaxation, 2 runs (12 atoms): 22 s (168 k-points, 7 steps) and 29 s (360 k-points, 5 steps) on 16 vCPUs (Intel Xeon).", "Our DFT code, r²SCAN single point with band energies (12 atoms, 200 k-points, bands at 198 k-points): 6 s on 16 vCPUs (AMD EPYC).", "Our DFT code, r²SCAN single point with density of states (12 atoms, 108 k-points, 864-point k-mesh for the density of states): 16 s on 16 vCPUs (Intel Xeon).", "Our DFT code, r²SCAN+SOC single point with density of states (12 atoms, 108 k-points, 864-point k-mesh for the density of states): 52 s on 16 vCPUs (Intel Xeon).", "Together these used 41 vCPU-minutes."]}}